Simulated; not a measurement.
{"formula": "Ca3Ga2N4", "space_group": "C2/c", "property": "point defect", "of": {"defect": "La on Ca's site", "site": ["Ca", "8f", 0.1163, 0.3647, 0.5449]}, "method": {"name": "HSE06 supercell at one k-point, with the atoms held where r²SCAN left them after a search in PBEsol, and corrected for its size", "program": "VASP 6.6.1, with our DFT code for the band gap and the permittivities, and pydefect 0.10.1 for the correction", "known_error": "Twenty donors' levels were 0.13 eV from measured ones on average, but the eight deeper than 0.1 eV were 0.3 off and the worst 1.2."}, "notes": ["Only the nearest neighbours are listed, so longer bonds may be left out.", "The remaining notes are on the crystal's structure and ground state.", "The gap in r²SCAN is typically 20 to 30% too narrow, by our tests."], "caution": "Some of these results are doubtful; see the notes after them.", "structure": {"cell": {"a": 10.628, "b": 8.321, "c": 5.553, "beta": 91.19}, "sites": [["Ca", "4e", 0, 0.1016, 0.25], ["Ca", "8f", 0.1163, 0.3647, 0.5449], ["Ga", "8f", 0.203, 0.1192, 0.9054], ["N", "8f", 0.1178, 0.325, 0.0185], ["N", "8f", 0.158, 0.0812, 0.568]], "relaxed_in": "r²SCAN", "starting_structure": "a measured one from the Crystallography Open Database"}, "values": {"host_band_gap_eV": 3.18, "stable_charges": null, "transition_levels": [{"charges": "+1/0", "above_valence_band_eV": null, "below_conduction_band_eV": null}]}, "ground_state": {"method": "r²SCAN", "program": "our DFT code", "energy_above_hull_meV_per_atom": 0, "magnetic_order": "none"}, "notes_on_the_results": {"notes": ["Charges from +1 to −3 were calculated, in a supercell of 72 atoms whose images lie 10.0 Å apart. There, at one mean-value k-point, away from Γ, VASP relaxed 20 defect structures with PBEsol, and then, with r²SCAN, the best at each charge that the defect held. A relaxation stops, often at its first step in the second functional, once it is predicted to gain under 4 meV more in the first or 8 meV in the second, and that gain is counted. One that runs out of steps may have up to 50 meV left. The size correction (after Kumagai and Oba) uses a static permittivity of 16 to 23 by axis. Of two sites it is on the one that is lowest at a charge of +1, by 0.44 eV in PBEsol. Its other charges were started only there, and on another site its levels may differ.", "VASP then ran HSE06 on four of the defect's structures and on the perfect cell, with the atoms held. Those are the states that were stable in r²SCAN or might become so, and the hybrid hasn't tested any other charge. The valence-band top is the perfect cell's highest level, moved by r²SCAN's step from its k-point to the true top, and the gap of 3.2 eV is HSE06's by our DFT code.", "The study in r²SCAN has these doubts. At a charge of 0 the electron settles on La, whose empty 4f levels r²SCAN puts too low, so that charge's energy and levels aren't settled. The hybrid ran only on its structures, so a level beside a charge of 0 isn't settled here either.", "As the Fermi level rises through the gap, the defect's charge seems to go from +1 to 0. (+1/0) isn't settled, and came out 3.14 eV above the valence-band top and 0.04 eV below the conduction-band bottom. No negative state was found to be stable in the gap (but no starting structure put a second electron into the first one's distortion).", "Counting from the valence-band top, the study from r²SCAN's energies, in the same gap, has (+1/0) at 2.92 eV. That study's energy at a charge of 0 isn't plain r²SCAN's, whose self-interaction tends to spread a carrier. The trapped electron's energy is taken from its orbital, as calculated in the same structure without that carrier. Not all of that study's levels are settled.", "At a charge of +1, it has 6 N at 2.43 to 2.95 Å and 1 Ga at 2.94 Å, where Ca had 6 N at 2.40 to 2.94 Å and 1 Ga at 2.87 Å. At a charge of 0, with one unpaired electron and 43% of the atoms' spin on one La, it has 6 N at 2.50 to 2.88 Å and 1 Ga at 2.96 Å, where Ca had 6 N at 2.40 to 2.94 Å and 1 Ga at 2.87 Å.", "Where La has a partly filled d or f shell, its levels are less sure, since its structures and spins are r²SCAN's, and a hybrid too can misplace such a shell. At a charge of −1 the extra electrons spread widely from each of the search's usual starting structures that settled in PBEsol, whose conduction band lies too low. So four distorted starting structures were relaxed again at a k-point where that band lies 0.35 eV higher. The lowest structure that kept those electrons localised was relaxed in r²SCAN at the usual k-point, and kept them there too.", "HSE06 often makes so wide a gap too narrow, by a few tenths of an eV or, in the widest, by over 2 eV, so levels may lie further from one edge or both than is given, and one just inside the true gap may be missed."]}, "run_times": {"this_property": ["Our DFT code, r²SCAN single point (18 atoms, 36 k-points): 9 s on 4 vCPUs (AMD EPYC).", "Our DFT code, HSE06 single point (18 atoms, 36 k-points): 60 s on 16 vCPUs (AMD EPYC).", "Our DFT code, r²SCAN single point with band energies (18 atoms, 90 k-points, bands at 4 k-points): 18 s on 4 vCPUs (AMD EPYC).", "Our DFT code, r²SCAN DFPT Γ-point phonons, permittivity and Born charges with their ground state (18 atoms, 72 k-points, further k-points of its own for the field's response): 47 s on 16 vCPUs (AMD EPYC).", "pydefect, finite-size charge corrections, 30 runs: 2 to 5 s each on 4 vCPUs, summing to 93 s.", "Its runs, timed or not, include those on the perfect crystal, and the semilocal search for the defect's structures."]}}